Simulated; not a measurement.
{"formula": "LiGdAu2", "space_group": "P6_3/mmc", "property": "Mössbauer parameters", "of": {"nucleus": "155Gd"}, "method": {"name": "r²SCAN", "program": "dft", "known_error": "In our tests its isomer shifts missed 17 measured ones by 0.02 mm/s on average, of a range of 0.7."}, "notes": ["The parameters are for atoms at rest. Velocities are for the γ ray of 86.5 keV. The coupling is eQVzz, for the ground level's tabulated quadrupole moment Q of +1270 mb (Stone, IAEA, INDC(NDS)-0833, 2021).", "The isomer shift is against a source in SmPd₃, from the density at the nucleus by a straight line that is fitted to the measured shifts of 17 sites. Thirteen of those sites are in closely related silicides, and none is in an oxide. In our tests on three metals, Vzz was 0.4 to 1.6 times the measured one.", "Spin–orbit coupling is left out, which can move the gradients at and beside Gd and Au. In our tests it moved some heavy elements' by next to nothing, and Bi's in Bi₂Se₃ by over half.", "The gradients are those of the magnetic state, whose order, uneven filling of the orbitals or slight distortion can give a site a gradient or an asymmetry that the structure's symmetry forbids.", "The remaining notes are on the crystal's structure and ground state.", "r²SCAN can choose the wrong magnetic order in a metal."], "caution": "The crystal's structure or ground state is in some doubt; see the notes after the results.", "values": {"sites": {"Gd": {"isomer_shift_mm_per_s": 0.31, "quadrupole_coupling_mm_per_s": -4.2, "Vzz_1e21_V_per_m2": -9.54, "asymmetry": 0.03, "Vzz_axis": "along c (towards a neighbouring Au)"}}}, "structure": {"cell": {"a": 4.528, "c": 9.196}, "sites": [["Li", "2a", 0, 0, 0], ["Gd", "2c", "1/3", "2/3", 0.25], ["Au", "4f", "1/3", "2/3", 0.5824]], "relaxed_in": "r²SCAN", "starting_structure": "a guess, made by putting other elements into another crystal's structure, and relaxing or resizing it with learned potentials"}, "ground_state": {"method": "r²SCAN", "program": "dft", "energy_above_hull_meV_per_atom": 0, "magnetic_order": "antiferromagnetic"}, "notes_on_the_results": {"notes": ["No hyperfine field is given, since in our tests at Eu and Gd its contact part was 3 to 8 times the whole measured field.", "The remaining notes are on the crystal's structure and ground state.", "Learned potentials relaxed some other structures of this formula and put them higher, and DFT didn't calculate them, so one may still be lower.", "In its magnetic order, a distortion strains the crystal by up to 0.2%, which is averaged out in the structure that is given."]}, "run_times": {"this_property": ["r²SCAN single point with electric field gradients, 2 runs (16 atoms, spin-polarised): 40 s (588 k-points) and 52 s (280 k-points) on 16 vCPUs."]}}